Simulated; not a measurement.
{"formula": "Cr5Rh6Ir", "space_group": "Immm", "property": "relaxed structure and formation energy", "method": {"name": "r²SCAN", "program": "dft", "known_error": "On magnetic metals in our tests, it missed measured formation enthalpies by 0.08 eV per atom and volumes by 2% on average. Its competing phases and elements may have used any of our builds. Put on one zero, their energies agreed within 0.13 meV per atom in nine of ten, but about one magnetic run in fifty ended in another state."}, "notes": ["A learned potential took the relaxation's first steps, and DFT finished it. No distortion of lower symmetry was looked for, except any that an order of spins or orbitals brings, so the crystal may be unstable against one.", "In our tests the cohesive energies of 22 transition metals missed by 0.4 eV per atom on average, and a compound carries its elements' errors in proportion.", "The states at the Fermi level are averaged over about 0.1 eV.", "A label such as Cr1 counts that element's sites, in the structure's order.", "The formation energy is relative to antiferromagnetic bcc Cr, fcc Rh and fcc Ir.", "Our list of phases has no other structure of this formula, so none was compared.", "r²SCAN puts the magnetic metals Cr, Fe and Co too low in energy beside many of their compounds, so one that has been made can seem unstable, most of all where that element is among its competing phases. In our tests, the formation energies of CoSb, Co₂P, Zr₂Co, HfCo₂, FeGe, FeSi and Cr₃Si lay about 0.1 to 0.2 eV per atom above measured ones, but those of Pt's alloys with Cr or Fe (CrPt₃, FePt, FePt₃ and Fe₃Pt) lay about as far below.", "r²SCAN can give a metal moments that are too large, or that the real one lacks, and can choose the wrong order.", "r²SCAN's large moments on Cr made several metals' volumes over 5% too large in our tests."], "values": {"formation_energy_eV_per_atom": -0.166, "energy_above_hull_meV_per_atom": 7, "cohesive_energy_eV_per_atom": 4.93, "band_gap_eV": 0.0, "states_at_fermi_level_per_eV_per_atom": 0.82, "unenhanced_sommerfeld_coefficient_mJ_per_K2_per_mol_of_atoms": 1.93, "density_g_per_cm3": 10.88, "volume_Å3_per_atom": 13.6, "magnetic_order": "antiferromagnetic", "kind_of_order_is_decided_in_this_method": true, "net_moment_μB_per_formula_unit": 0.0, "formation_energy_with_spin_orbit_eV_per_atom": -0.167, "band_gap_with_spin_orbit_eV": 0.0, "states_at_fermi_level_with_spin_orbit_per_eV_per_atom": 0.83, "dimensions_of_bonding": 3, "is_polar": false, "nearest_neighbours_Å": {"Cr–Rh": 2.64, "Cr–Ir": 2.66}, "neighbours": {"Cr1": "8 Rh (4 at 2.66 and 4 at 2.67 Å) and 4 Cr at 2.69 Å [cuboctahedron]", "Cr2": "8 Rh (2 at 2.64, 4 at 2.68 and 2 at 2.71 Å), 2 Ir at 2.66 Å and 2 Cr at 2.75 Å [cuboctahedron]", "Cr3": "8 Rh (2 at 2.65, 4 at 2.67 and 2 at 2.68 Å) and 4 Cr (2 at 2.69 and 2 at 2.75 Å) [cuboctahedron]", "Rh1": "6 Cr (2 at 2.64, 2 at 2.65 and 2 at 2.66 Å), 2 Ir at 2.68 Å and 4 Rh at 2.70 Å [cuboctahedron]", "Rh2": "7 Cr (3 at 2.67, 3 at 2.68 and 1 at 2.71 Å), 1 Ir at 2.68 Å and 4 Rh (2 at 2.69 and 2 at 2.70 Å) [cuboctahedron]", "Ir": "4 Cr at 2.66 Å and 8 Rh at 2.68 Å [cuboctahedron]"}, "shortest_distances_of_other_pairs_Å": {"Ir–Ir": 3.82}, "lowest_mixture_of_other_formulas": [{"formula": "CrRh", "space_group": "Pmma", "share_of_atoms": 0.5, "formation_energy_eV_per_atom": -0.159, "structure_is_by_analogy": true}, {"formula": "CrRh3", "space_group": "Pm-3m", "share_of_atoms": 0.333, "formation_energy_eV_per_atom": -0.155, "structure_is_from": "the Materials Project"}, {"formula": "CrIr", "space_group": "Cmmm", "share_of_atoms": 0.167, "formation_energy_eV_per_atom": -0.253, "structure_is_by_analogy": true}], "energy_above_that_mixture_meV_per_atom": 7}, "structure": {"cell": {"a": 3.817, "b": 7.471, "c": 11.447}, "sites": [["Cr", "2a", 0, 0, 0], ["Cr", "4i", 0, 0, 0.3386], ["Cr", "4j", 0.5, 0, 0.1657], ["Rh", "4h", 0, 0.2521, 0.5], ["Rh", "8l", 0, 0.2491, 0.1669], ["Ir", "2d", 0.5, 0, 0.5]], "relaxed_in": "r²SCAN", "before_relaxation": {"source": "a calculated one from the Alexandria database", "space_group": "Immm", "cell": {"a": 3.795, "b": 7.447, "c": 11.485}, "sites": [["Cr", "2a", 0, 0, 0], ["Cr", "4i", 0, 0, 0.3375], ["Cr", "4j", 0.5, 0, 0.1623], ["Rh", "4h", 0, 0.2554, 0.5], ["Rh", "8l", 0, 0.2466, 0.1675], ["Ir", "2d", 0.5, 0, 0.5]]}}, "notes_on_the_results": {"notes": ["The values with spin–orbit coupling rest on a further run, with no atom moved and the spins started along c. All the others leave it out. The coupling's change in the states at the Fermi level is only rough, above all near a band's edge, since its tetrahedra aren't corrected for the bands' curvature.", "The hull is built from a list of measured and predicted phases of these elements, in the same method. Most of those were relaxed by a learned potential and then loosely by DFT, which in a few left the potential's cell as it was. Where a further search of such a phase's structure and magnetic order ended lower and lowers the hull, that result counts."]}, "run_times": {"relaxation_and_ground_state": ["The learned potential PET-OMat, first guess at the structure, which DFT may not use (12 atoms): 8 s on 4 vCPUs (AMD EPYC).", "r²SCAN single point, 2 runs (12 atoms, spin-polarised): 49 s (72 k-points) and 1.7 min (189 k-points, light settings) on 4 vCPUs (Intel Xeon).", "r²SCAN relaxation, 3 runs (spin-polarised): from 15 s (12 atoms, 288 k-points, 6 steps) to 55 s (24 atoms, 120 k-points, 6 steps) on 16 vCPUs, summing to 1.9 min.", "r²SCAN single point, 11 runs (12 atoms, 189 k-points, light settings): from 19 s to 63 s (spin-polarised) on 4 vCPUs, summing to 7.0 min.", "r²SCAN single point, 21 runs (spin-polarised): from 8 s (12 atoms, 300 k-points, light settings) to 76 s (24 atoms, 144 k-points, light settings) on 16 vCPUs, summing to 11 min.", "r²SCAN single point with band energies (24 atoms, 270 k-points, bands at 120 k-points, spin-polarised): 96 s on 16 vCPUs (Intel Xeon).", "r²SCAN single point with density of states (24 atoms, 72 k-points, 576-point k-mesh for the density of states, spin-polarised): 68 s on 16 vCPUs (Intel Xeon).", "r²SCAN+SOC single point with density of states (24 atoms, 72 k-points, 576-point k-mesh for the density of states): 2.8 min on 16 vCPUs (Intel Xeon).", "Together these used 5.6 vCPU-hours."]}}